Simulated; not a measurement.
{"formula": "ScNi9Al2", "space_group": "P4/mmm", "property": "optical response and colour of a metal", "method": {"name": "r²SCAN", "program": "dft", "known_error": "In our tests on 21 metals, its reflectance near 633 nm missed the measured one by 4 percentage points in the median, but by 19 to 28 in copper, TiN and AuAl₂, and in an earlier test by 38 in VN."}, "notes": ["The spectrum is that of independent particles, without local fields or spin–orbit coupling. The free electrons' damping isn't calculated, but taken as 0.1 eV. The transitions between bands are smeared by 0.1 eV, and their lifetimes, which would smooth peaks and dips, are left out.", "A reflectance is a flat surface's at normal incidence, and the colour is that of its mirror reflection in daylight. They and ε are means over polarisations. The film is free-standing and has that mean ε, and the sunlight is AM1.5G. The sphere is far smaller than the wavelength, and a value for a range is a mean over photon energy.", "These are the figures of the magnetic order that is given, and can change much with that order. The plasma energy and colour can be far off if the moments are false.", "The lowest plasmon is taken as the first energy at which ε₁ rises through zero with an ε₂ under 2, or under 5 if that zero is sharp. The strongest peak of energy loss can lie far higher. Over 8 eV ε₁ often grazes zero, so the plasmon can be many eV wide, and another zero could have counted. Its energy hasn't been tested against measurement."], "caution": "The crystal's structure or ground state is in some doubt; see the notes after the results.", "structure": {"cell": {"a": 3.591, "c": 10.629}, "sites": [["Sc", "1a", 0, 0, 0], ["Ni", "1c", 0.5, 0.5, 0], ["Ni", "2e", 0, 0.5, 0.5], ["Ni", "2h", 0.5, 0.5, 0.3384], ["Ni", "4i", 0, 0.5, 0.1784], ["Al", "2g", 0, 0, 0.3388]], "relaxed_in": "r²SCAN", "starting_structure": "a calculated one from the Alexandria database"}, "values": {"unscreened_plasma_energy_of_free_electrons_eV": 3.3, "least_unscreened_plasma_energy_over_polarisations_eV": 2.81, "polarisation_of_plasmon_and_onset": "across c", "lowest_plasmon_eV": 15.98, "interband_onset_eV": null, "reflectance_percent": {"450 nm": 56, "550 nm": 66, "633 nm": 66, "650 nm": 66}, "permittivity_at_633_nm": {"ε1": -9.4, "ε2": 30}, "interband_ε2": {"0.5 eV": 51, "0.75 eV": 54, "1 eV": 52, "1.25 eV": 41, "1.5 eV": 42, "2 eV": 29, "3 eV": 12, "5 eV": 8.1}, "plasmonic_quality_−ε1/ε2_at_633_nm": 0.31, "colour_CIELAB": {"L*": 84, "a*": -2, "b*": 8, "C*": 8}, "sunlight_absorbed_by_an_opaque_piece_percent": 37, "daylight_through_a_10_nm_film_percent": 19, "width_of_hyperbolic_range_eV": 0.0, "absorption_of_a_small_sphere_in_water_um2_per_um3": {"400 to 700 nm": 15, "700 to 1350 nm": 3.3}, "mean_interband_ε2_from_800_to_2500_nm": 49}, "ground_state": {"method": "r²SCAN", "program": "dft", "energy_above_hull_meV_per_atom": 12, "magnetic_order": "ferromagnetic"}, "notes_on_the_results": {"notes": ["The free electrons' plasma energy is 3.30 eV (3.5 across c and 2.8 along c). The plasmon is given for light polarised across c, where the crystal conducts best. That polarisation's ε₁ first rises through zero at 0.44 eV, but with an ε₂ of 53 that is too damped to count as a plasmon. The lowest zero that is sharp, or has little loss, is the plasmon at 15.98 eV.", "Up to 8 eV, the mean ε₂ of the transitions between bands has a local peak of 58 at 0.7 eV. For light polarised across c, the ε₂ of the transitions between bands is already over 1 at 0.3 eV, the lowest energy that is looked at, so no onset is given. A clear window, in which it stays under 1 just above the plasmon, is looked for only where the plasmon lies under 5 eV.", "At 633 nm, depending on the polarisation, it reflects 65% across c and 67% along c, a contrast of 2 points.", "The absorption of a small sphere of it in water has no strong, clear peak between 0.5 and 5 eV, but rises to 65 μm² per μm³ by 5 eV. The sphere's plasmon needs ε₁ near −3.5 and a small ε₂.", "From 0.32 eV to 0.44 eV, ε₁ is negative for one polarisation and positive for another, and that is the widest of several such stretches. But to count as hyperbolic it has to be larger in size than ε₂ in both, and no such range is 0.05 eV wide. Within that stretch it comes nearest at 0.37 eV, where ε is −22 + 54i across c and 22 + 63i along c.", "The remaining notes are on the crystal's structure and ground state.", "DFT often gives a metal weak moments that the real one lacks, so this one's may not be real."]}, "run_times": {"this_property": ["r²SCAN single point with independent-particle optics (12 atoms, 600 k-points, 95 empty bands, k·p interpolation between the k-points, spin-polarised): 17 min on 16 vCPUs (AMD EPYC)."]}}